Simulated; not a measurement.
{"formula": "Bi4Te3S3", "space_group": "R3m", "property": "large polarons", "method": {"name": "r²SCAN+rVV10, by Fröhlich's model and Feynman's solution of it, from the band masses, the Born charges and the vibrations at Γ, with the response to a field in r²SCAN", "program": "dft", "known_error": "In our tests on six simple semiconductors and halides, the electrons' coupling lay within 20% of the value that follows from measurements in five (listed by Devreese, arXiv:cond-mat/0004497) and was half of it in CuCl (whose measured phonon we took from memory), and holes, edges of d or f bands and compounds of Pb, Bi or Po weren't tested."}, "notes": ["Spin–orbit coupling is left out. Where the edge is made of the p, d or f levels of Bi or Te, it can change a mass severalfold, and the other values change with the mass.", "Masses are in electron masses, at the polar phonons' energy from each band edge, and α is the Fröhlich coupling. The model leaves out short-range forces, which can trap a carrier whatever its α.", "Here k is in the reciprocal vectors of the cell that is given.", "The remaining notes are on the crystal's structure and ground state.", "Without spin–orbit coupling, the gap in r²SCAN+rVV10 of a compound of Pb, Bi or Po can be far wider than the real one, as it is in PbTe and Bi₂Te₃.", "With spin–orbit coupling a gap in r²SCAN+rVV10 is usually too narrow, so it needn't be nearer the real one than the gap without."], "caution": "Some of these results are doubtful; see the notes after them.", "structure": {"cell": {"a": 4.197, "c": 59.633}, "sites": [["Bi", "3a", 0, 0, 0], ["Bi", "3a", 0, 0, 0.1013], ["Bi", "3a", 0, 0, 0.4937], ["Bi", "3a", 0, 0, 0.6072], ["Te", "3a", 0, 0, 0.1907], ["Te", "3a", 0, 0, 0.4046], ["Te", "3a", 0, 0, 0.9103], ["S", "3a", 0, 0, 0.3038], ["S", "3a", 0, 0, 0.689], ["S", "3a", 0, 0, 0.7979]], "relaxed_in": "r²SCAN+rVV10", "starting_structure": "a calculated one from the Materials Project"}, "values": {"electron_frohlich_coupling": 0.559, "electron_polaron_binding_meV": 12, "electron_polaron_mass_m_e": 0.28, "hole_frohlich_coupling": null, "hole_polaron_binding_meV": null, "hole_polaron_mass_m_e": null, "mean_longitudinal_polar_phonon_meV": 22}, "ground_state": {"method": "r²SCAN+rVV10", "program": "dft", "energy_above_hull_meV_per_atom": 14, "magnetic_order": "none"}, "notes_on_the_results": {"notes": ["ε∞ is 16.83 and ε₀ is 65.6, and 1/ε∞ − 1/ε₀, as a mean over directions, is 0.0421. The longitudinal polar modes that screen most lie between 14 and 28 meV.", "Electrons, at Γ: the conductivity mass is 0.25, and α uses ⟨√m⟩² = 0.27. Summed over the polar modes, α is 0.56, and with a mean phonon of 21 meV the length √(ħ/2mω) is 25.7 Å. The polaron is bound by 12.0 meV, and its mass is 0.28.", "Holes, at a point near k = (0.02, 0.02, 0): the conductivity mass is 0.23, and α uses ⟨√m⟩² = 1.4. Summed over the polar modes, α is 1.26, and with a mean phonon of 21 meV the length √(ħ/2mω) is 11.4 Å. The polaron is bound by 27.5 meV, and its mass is 0.25. With the band's anisotropy, the coupling is taken to add to the polaron's mass as α = 0.48 would in a round band. By direction and band, the masses run from about 0.85 to 12 or more, so one mass stands for them only roughly. None of these numbers for the holes counts as a value, since in some directions their band turns back short of the energy at which its mass is fitted, which can make the conductivity mass several times too light.", "The lowest vibration at Γ, at 15 cm⁻¹, is too near zero to tell whether the crystal would distort.", "With so narrow a calculated gap, ε∞ and a light band's mass can be far off, and the polarons' values with them.", "Spin–orbit coupling closes the gap in r²SCAN+rVV10, so these values, which leave it out, may be far off."]}, "run_times": {"this_property": ["r²SCAN+rVV10 finite-difference Γ-point phonons with their ground state (10 atoms, 169 k-points): 2.0 min on 16 vCPUs (AMD EPYC).", "r²SCAN DFPT permittivity and Born charges with their ground state (10 atoms, 169 k-points, 392-point k-mesh for the density and further k-points of its own for the field's response): 48 min on 4 vCPUs (AMD EPYC 7R43).", "r²SCAN+rVV10 single point with band energies, 2 runs (10 atoms, 100 k-points): 9 s (bands at 56 k-points) and 33 s (bands at 197 k-points) on 16 vCPUs (AMD EPYC).", "r²SCAN+rVV10 single point with band energies (10 atoms, 100 k-points, bands at 1 k-point): 9 s on 4 vCPUs (AMD EPYC).", "Together these used 3.9 vCPU-hours."]}}